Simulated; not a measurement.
{"formula": "Li6VO5Cl", "space_group": "F-43m", "property": "spin–orbit splittings at the band edges", "method": {"name": "r²SCAN with spin–orbit coupling", "program": "dft", "known_error": "In our tests on 11 semiconductors with no atom heavier than tellurium, r²SCAN's split-off energies were typically 5% under the measured ones (in Carrier and Wei, arXiv:cond-mat/0403409), while its gaps are usually too narrow, and its spin splittings have had only one test against measurement (Sakano et al., arXiv:1205.3005)."}, "notes": ["The bands, and so the gap, were made self-consistent with spin–orbit coupling, with no atom moved.", "The remaining notes are on the crystal's structure and ground state.", "In a chromate or an alkali metal's vanadate, the gap in r²SCAN can be too wide, as four were by 15 to 23% in our tests."], "values": {"r²SCAN_gap_without_the_coupling_eV": 3.76, "r²SCAN_gap_with_the_coupling_eV": 3.75, "valence_top_at": "W", "conduction_bottom_at": "X", "valence_spin_splitting_meV": 9, "conduction_spin_splitting_meV": 0, "conduction_spin_splitting_coefficient_α_eV_Å": "under 0.05"}, "structure": {"cell": {"a": 8.39}, "sites": [["Li", "24f", 0.2337, 0, 0], ["V", "4c", 0.25, 0.25, 0.25], ["O", "4a", 0, 0, 0], ["O", "16e", 0.3673, 0.3673, 0.3673], ["Cl", "4d", 0.75, 0.75, 0.75]], "relaxed_in": "r²SCAN", "starting_structure": "a calculated one from the Open Quantum Materials Database"}, "ground_state": {"method": "r²SCAN", "program": "dft", "energy_above_hull_meV_per_atom": 26, "magnetic_order": "none"}, "notes_on_the_results": {"notes": ["Without the coupling, the valence edge at W has three levels within 129 meV. With it, the second pair of levels there lies 9.0 meV lower than the first, and the third 127 meV lower. The closest fit to one threefold level has a split-off energy of 7.3 meV. That doesn't count as a value, since unrelated levels can fit so small an energy by chance.", "Without the coupling, the conduction edge isn't a threefold level that lies clear of the other bands, so it gets no split-off energy.", "Spins at the valence edge: the band's two branches lie 8.6 meV apart. The edge is a valley away from the k-points at which time reversal makes them meet, so it has no linear coefficient.", "Spins at the conduction edge: the band's two branches lie within 1 meV of each other. Near X they have no splitting that is linear in k, or one with a coefficient under 0.05 eV Å. The fit gives about 0.020, which is too small to be resolved here."]}, "run_times": {"this_property": ["r²SCAN+SOC single point with band energies (13 atoms, 4×4×4 k-mesh, with a search for the band edges over many further k-points): 8 s on 16 vCPUs (Intel Xeon)."]}}